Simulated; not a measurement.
{"formula": "PbCd2Br6", "space_group": "C2/m", "property": "Bader charges", "method": {"name": "r²SCAN+rVV10, with Bader's analysis of the density", "program": "our DFT code", "known_error": "In our tests on over 100 crystals, our DFT code's and VASP's mean charges of an element differed by 0.01 e in the median, and by about 0.3 e at most, in perchlorates, where our DFT code's match a calculation with all the electrons."}, "notes": ["A Bader charge is not an oxidation state: in a salt it's usually smaller, and in an alloy it also counts how the atoms share the space.", "Our own script averages the atoms' charges, and gives any maximum of the density on a bond between two like atoms of a non-metal or metalloid to those atoms.", "The values leave out spin–orbit coupling.", "The remaining notes are on the crystal's structure and ground state.", "Without spin–orbit coupling, the gap in r²SCAN+rVV10 of a halide of Tl or Pb is typically about 10% too narrow."], "values": {"mean_charges_e": {"Pb": 1.17, "Cd": 1.08, "Br": -0.56}, "mean_basin_volumes_Å3": {"Pb": 24.9, "Cd": 17.1, "Br": 36.3}}, "structure": {"cell": {"a": 17.142, "b": 4.09, "c": 8.072, "beta": 99.1}, "sites": [["Pb", "2a", 0, 0, 0], ["Cd", "4i", 0.3301, 0, 0.6578], ["Br", "4i", 0.1669, 0, 0.5796], ["Br", "4i", 0.1774, 0, 0.1074], ["Br", "4i", 0.4942, 0, 0.7249]], "relaxed_in": "r²SCAN+rVV10", "starting_structure": "a calculated one from the Alexandria database"}, "ground_state": {"method": "r²SCAN+rVV10", "program": "our DFT code", "energy_above_hull_meV_per_atom": 26, "magnetic_order": "none"}, "run_times": {"this_property": ["Our DFT code, r²SCAN+rVV10 single point with Bader charges (9 atoms, 162 k-points): 10 s on 16 vCPUs (Intel Xeon)."]}}